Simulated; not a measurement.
{"formula": "C10H10Br2Cl4CoN2", "space_group": "P-1", "property": "effective masses", "method": {"name": "r²SCAN+rVV10 without spin–orbit coupling or phonons, as the bare bands' conductivity masses, averaged over each edge's carriers at 300 K", "program": "The DFT code and BoltzTraP2 26.3.1"}, "notes": ["A carrier's mass is the harmonic mean over directions.", "The distance to the next band is the least at one k-point, among the states within 0.1 eV of the edge.", "A density-of-states mass is that of one band with both spins which would hold as many carriers.", "The moments are held in their order, which a real crystal may have lost at 300 K. Another order, even of nearly the same energy, can halve or double a heavy mass.", "Values are capped at 50 mₑ. A heavier mass is only rough, and the interpolation's noise can make it far too light.", "Coordinates of k are in the reciprocal axes of the conventional cell.", "The remaining notes are on the crystal's structure and ground state.", "Without a U, the gap in r²SCAN+rVV10 of a compound with moments on an open d shell can be several times too narrow.", "r²SCAN+rVV10 can choose the wrong magnetic order, or give one to a crystal that really has none."], "caution": "Some of these results are doubtful; see the notes after them.", "structure": {"cell": {"a": 6.754, "b": 8.965, "c": 13.426, "alpha": 86.11, "beta": 84.1, "gamma": 86.61}, "sites": [["N", "2i", 0.0693, 0.3627, 0.1096], ["N", "2i", 0.1556, 0.2805, 0.6008], ["H", "2i", 0.0593, 0.9383, 0.1101], ["H", "2i", 0.0657, 0.1235, 0.3541], ["H", "2i", 0.0759, 0.4767, 0.1108], ["H", "2i", 0.112, 0.594, 0.4001], ["H", "2i", 0.1779, 0.3174, 0.6705], ["H", "2i", 0.2179, 0.629, 0.8206], ["H", "2i", 0.3576, 0.0711, 0.0335], ["H", "2i", 0.3553, 0.3511, 0.0382], ["H", "2i", 0.3704, 0.0464, 0.4347], ["H", "2i", 0.4213, 0.1561, 0.6005], ["Co", "2i", 0.4222, 0.6566, 0.2061], ["C", "2i", 0.0112, 0.673, 0.4405], ["C", "2i", 0.0459, 0.7286, 0.5302], ["C", "2i", 0.0616, 0.0592, 0.1094], ["C", "2i", 0.0964, 0.7023, 0.8501], ["C", "2i", 0.0905, 0.1687, 0.4244], ["C", "2i", 0.1019, 0.8559, 0.8495], ["C", "2i", 0.2283, 0.1328, 0.0671], ["C", "2i", 0.2302, 0.2865, 0.0683], ["C", "2i", 0.2617, 0.1244, 0.4702], ["C", "2i", 0.2921, 0.1823, 0.5596], ["Br", "2i", 0.2806, 0.6634, 0.5883], ["Br", "2i", 0.3369, 0.9463, 0.7957], ["Cl", "2i", 0.2384, 0.3461, 0.816], ["Cl", "2i", 0.2909, 0.6743, 0.058], ["Cl", "2i", 0.2968, 0.8569, 0.291], ["Cl", "2i", 0.3388, 0.4414, 0.2925]], "relaxed_in": "r²SCAN+rVV10", "starting_structure": "a measured one from the Crystallography Open Database"}, "values": {"electron_mass_mₑ": 6.9, "electron_masses_by_direction_mₑ": {"at 13° from the normal to the ac plane": 3.1, "at 13° from a": 9.2, "normal to the ab plane": "over 50"}, "electron_density_of_states_mass_mₑ": 4.6, "effective_density_of_conduction_states_at_300_K_per_cm3": 2.5e+20, "conduction_bottom_at": "zone-boundary point k = (0, 0.5, 0.5)", "distance_to_the_next_conduction_band_of_its_spin_eV": 0.18, "distance_to_the_conduction_bottom_of_the_other_spin_eV": 0.02, "hole_mass_mₑ": "over 50", "hole_masses_by_direction_mₑ": {"along a": 28, "at 8° from the normal to the ab plane": "over 50", "at 8° from b": "over 50"}, "hole_density_of_states_mass_mₑ": 14, "effective_density_of_valence_states_at_300_K_per_cm3": 1.3e+21, "valence_top_at": "Γ", "distance_to_the_next_valence_band_of_its_spin_eV": 0.0, "distance_to_the_valence_top_of_the_other_spin_eV": 0.97}, "ground_state": {"method": "r²SCAN+rVV10", "program": "dft", "energy_above_hull_meV_per_atom": 209, "magnetic_order": "ferromagnetic", "kind_of_order_is_decided_in_this_method": false}, "notes_on_the_results": {"notes": ["The conduction band comes within 0.02 eV of its bottom at the zone-boundary point k = (0, 0.5, 0) too.", "Electrons, whose edge lies at the zone-boundary point k = (0, 0.5, 0.5): 3.09 mₑ at 13° from the normal to the ac plane, 9.17 at 13° from a and 830 normal to the ab plane, with a harmonic mean of 6.92. Their band comes within 0.02 eV of that edge at the zone-boundary point k = (0, 0.5, 0), where the gap counts as direct. Their density-of-states mass, that of one band with both spins which would hold as many carriers as all their valleys do, is 4.57 mₑ. At the edge's own wavevector, the next band of its spin lies 0.37 eV higher. Among the states within 0.1 eV of the edge, that vertical distance falls to about 0.18 eV. The other spin's edge lies about 0.02 eV higher.", "The valence band comes within 0.02 eV of its top at the zone-boundary point k = (0, 0.5, 0) too.", "Holes, whose edge lies at Γ: 28.2 mₑ along a, 230 at 8° from the normal to the ab plane and 300 at 8° from b, with a harmonic mean of 69. Their band comes within 0.02 eV of that edge at the zone-boundary point k = (0, 0.5, 0), where the gap counts as direct. Their density-of-states mass, that of one band with both spins which would hold as many carriers as all their valleys do, is 13.7 mₑ. At the edge's own wavevector, the next band of its spin lies 0.01 eV lower. Among the states within 0.1 eV of the edge, that vertical distance falls to zero. The other spin's edge lies about 0.97 eV lower.", "The gap of these bands, 1.61 eV, is well under HSE06's, 3.37, but HSE06 can overstate the gaps of such compounds, so either may be the nearer.", "The remaining notes are on the crystal's structure and ground state.", "The magnetic order is undecided, since the lowest states are too close to rank with confidence."], "on_the_method": {"known_error": "We have no test on magnets or on crystals of molecules or on bands as narrow as its electrons' and holes', whose masses depend strongly on the functional, and whose real carriers often hop as small polarons."}}, "run_times": {"this_property": ["r²SCAN+rVV10 single point with band energies, 5 runs (58 atoms, 48 k-points, spin-polarised): from 63 s (bands at 2 k-points) to 4.8 min (bands at 320 k-points) on 16 vCPUs (Intel Xeon), summing to 16 min.", "BoltzTraP2, band interpolation and Boltzmann transport (58 atoms, 10 bands, 203 irreducible k-points): 3 s on 4 vCPUs (AMD EPYC).", "Together these used 4.1 vCPU-hours."]}}